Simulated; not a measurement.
{"material": "amorphous Bi₅₈Pb₄₂ oxide", "nominal_atomic_percent": {"Bi": 25.33, "O": 56.33, "Pb": 18.34}, "how_its_cells_were_made": "The learned potential PET-MAD-S 1.6 cooled 6 melts of about 103 atoms (starting temperature 4000 to 4300 K) at 89 to 96 K/ps, with its pressure corrected to DFT's, to 45% of their starting temperature, and then to 300 K in a few ps. VASP, in r²SCAN+rVV10 without spin, then relaxed each glass's atoms and volume at 0 K. Springs kept the hot anions from pairing. So fast a quench leaves more disorder than a real glass has, and the composition may really crystallise or unmix.", "cell": "Number 5 of 6. One cell's values scatter about the glass's.", "atoms_in_the_cell": {"Bi": 26, "O": 58, "Pb": 19}, "structure": {"method": "A learned potential's quench, last relaxed in r²SCAN+rVV10 by our DFT code.", "cubic_cell_side_angstrom": 12.56, "positions_angstrom": {"Bi": [[2.96, 9.93, 10.09], [9.44, 10.8, 5.31], [0.33, 12.13, 7.62], [8.73, 8.24, 11.08], [4.07, 7.72, 3.69], [4.68, 7.94, 7.05], [3.36, 4.32, 3.25], [10.75, 8.7, 7.71], [5.96, 11.06, 11.69], [2.0, 5.79, 6.24], [6.51, 2.36, 9.49], [0.9, 9.27, 5.49], [9.02, 0.06, 1.24], [11.46, 5.92, 12.02], [1.95, 3.83, 11.25], [6.25, 1.09, 5.38], [5.0, 6.34, 9.97], [9.59, 5.42, 8.72], [1.96, 0.43, 3.99], [3.11, 2.53, 7.23], [10.44, 2.17, 10.82], [10.93, 5.26, 5.32], [3.3, 0.91, 10.24], [8.15, 7.64, 5.4], [12.54, 3.29, 1.91], [0.82, 7.01, 9.15]], "O": [[6.4, 7.37, 11.14], [6.2, 6.56, 8.24], [8.03, 8.72, 0.45], [2.91, 3.89, 5.5], [2.84, 1.99, 12.11], [0.21, 7.03, 0.78], [5.45, 7.01, 5.28], [2.84, 8.18, 5.71], [10.87, 3.97, 9.76], [5.84, 11.56, 1.14], [11.46, 3.45, 4.15], [1.52, 10.38, 7.13], [8.61, 1.68, 9.85], [2.15, 11.95, 11.05], [9.13, 5.83, 4.4], [7.64, 3.74, 8.34], [11.12, 4.8, 1.7], [2.2, 8.09, 2.29], [11.09, 1.39, 8.78], [0.0, 7.83, 6.87], [4.26, 1.16, 6.11], [1.53, 4.75, 2.23], [11.26, 6.77, 9.23], [8.69, 9.55, 6.82], [4.8, 3.38, 8.22], [10.2, 1.58, 2.12], [0.85, 5.95, 10.99], [1.25, 5.15, 8.31], [8.43, 11.84, 3.07], [0.16, 3.57, 12.3], [9.38, 8.99, 4.21], [2.01, 10.93, 3.93], [10.26, 4.14, 6.99], [7.29, 7.51, 3.17], [4.24, 9.9, 11.76], [1.49, 8.88, 11.33], [4.8, 11.19, 8.82], [6.75, 11.68, 5.93], [0.44, 0.54, 5.79], [2.75, 6.11, 4.12], [8.98, 6.16, 11.04], [3.77, 6.06, 7.31], [6.7, 1.01, 7.91], [1.38, 2.47, 9.79], [0.76, 10.66, 0.98], [0.06, 0.43, 3.03], [11.36, 10.32, 6.21], [2.72, 0.26, 1.79], [5.08, 0.36, 11.5], [4.67, 5.89, 2.46], [9.85, 7.03, 6.78], [5.43, 0.31, 3.61], [3.82, 7.95, 9.43], [2.33, 0.26, 7.99], [10.62, 11.37, 0.92], [9.18, 3.41, 12.33], [10.71, 8.16, 11.95], [7.46, 5.84, 1.11]], "Pb": [[2.28, 7.23, 0.03], [6.39, 10.9, 3.26], [12.08, 9.99, 11.69], [9.24, 3.63, 2.0], [6.05, 7.7, 0.82], [2.87, 10.35, 1.76], [9.27, 7.67, 2.13], [9.19, 1.91, 7.6], [3.73, 11.43, 6.83], [1.05, 0.47, 0.23], [6.79, 5.36, 3.25], [0.5, 6.82, 2.89], [6.97, 11.35, 8.19], [4.75, 1.11, 1.24], [11.9, 10.83, 2.64], [6.03, 4.73, 6.88], [12.46, 3.14, 8.11], [7.49, 4.73, 11.78], [11.01, 1.3, 4.43]]}}, "density": {"method": "The volume that VASP's r²SCAN+rVV10 gave after the learned potential's quench.", "known_error": "It was 4% from the measured density (root mean square) in 45 oxide glasses and dense films.", "g_per_cm3": 8.63}, "thermal_conductivity": {"method": "Calculated by the harmonic theory of Allen and Feldman, in r²SCAN+rVV10 without spin, by our plane-wave PAW DFT code. That relaxed the cell's atoms again at its volume, to 0.003 eV/Å, and found its force constants by perturbation theory, at 500 eV and Γ. They were interpolated to 4×4×4 wavevectors, with the long-ranged forces of the Born charges. A mode's diffusivity sums its couplings to the others by the heat flux, and we gave that sum's delta function a Gaussian's standard deviation of 0.6 meV, which is four spacings of the lower half of the modes. The modes have Bose–Einstein statistics, and the structure is frozen at every temperature. Anharmonicity, the long free paths of sound waves, any electrons' heat and a film's interfaces are left out.", "known_error": "It usually reads low, and it failed its check on films. For about 55 bulk oxide glasses at room temperature, it gave a median 0.8 of the measured value, and 0.65 to 1.1 for eight in ten. About a quarter of those were measured as diffusivities, which we multiplied by our own heat capacities. For 19 oxide and nitride films the median was 0.8 too, but that range was 0.5 to 1.6, and it predicted the changes between one laboratory's films no better than assuming none. In–Zn and In–Ga–Zn oxides read 0.45 to 0.75, and no oxide of Hf or Zr could be checked. Other temperatures are nearly unchecked, and the cold values can be much lower still, as Si₃N₄'s was at 100 K.", "at_300_k_w_per_m_k": 0.405, "along_x_y_and_z_at_300_k_w_per_m_k": [0.38, 0.388, 0.447], "by_temperature_w_per_m_k": {"100 K": 0.236, "150 K": 0.305, "200 K": 0.352, "250 K": 0.384, "300 K": 0.405, "400 K": 0.43, "500 K": 0.443, "600 K": 0.45}}, "dielectric_response": {"method": "Perturbation theory in r²SCAN+rVV10 by our DFT code, on a shifted 2×2×2 mesh, with the ions' part from the harmonic modes at Γ. One soft mode can dominate that part in a cell.", "known_error": "These weren't themselves checked against measurements. In 356 oxide cells both constants were a median 2% above those of a method in VASP, whose static constant erred by about 25% against measured oxides. That one was 1.6 to 1.8 times too high for five of nine films with much La or Zr, and only 0.4 to 0.6 of the four highest measured constants, those of Nb₂O₅, SrTa₂O₆, LaLuO₃ and a bismuth borate.", "electronic_dielectric_constant": 5.52, "static_dielectric_constant": 26.1, "mean_born_charges_e": {"Bi": 3.79, "O": -2.63, "Pb": 2.86}}, "run_times": ["r²SCAN+rVV10 relaxation, perturbation theory with a field and Allen–Feldman sums in our DFT code (103 atoms): 1,559 s on 16 vCPUs (AMD EPYC)."]}